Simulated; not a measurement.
{"formula": "AgAuZn2", "space_group": "Fm-3m", "property": "phonon-limited electrical resistivity", "method": {"name": "Harmonic phonons and their coupling to the electrons by linear response in r²SCAN, without spin–orbit coupling, and then the Boltzmann equation, whose result our own script scales to the converged plasma energy", "program": "dft", "known_error": "In our tests it gave 0.35 to 1.6 times the measured resistivities of 37 compounds, and typically 0.85 times."}, "notes": ["The mesh of phonons stands for a supercell 18 Å wide. The electrons' smearing of 0.4 eV, with which the phonons were calculated, can hide a weak charge-density wave. For the sums over the Fermi surface, the phonons and their coupling were interpolated onto a much denser mesh.", "The wire is a square one along an edge of the cubic cell, whose walls scatter every electron diffusely. Wires in other directions may differ: in our two tests on cubic metals, they gave up to 7% more in NiAl, and about twice as much in ReO₃.", "Spin–orbit coupling is left out, which may matter with Au.", "In our tests on 20 superconductors, λ in r²SCAN was typically 1.5 times the value inferred from experiment."], "caution": "The crystal's structure or ground state is in some doubt; see the notes after the results.", "structure": {"cell": {"a": 6.283}, "sites": [["Ag", "4a", 0, 0, 0], ["Au", "4b", 0.5, 0.5, 0.5], ["Zn", "8c", 0.25, 0.25, 0.25]], "relaxed_in": "r²SCAN", "starting_structure": "a measured one from the Crystallography Open Database"}, "values": {"resistivity_300K_microohm_cm": 6.6, "resistivity_rise_300K_percent_per_K": 0.34, "resistivity_77K_microohm_cm": 1.5, "resistivity_of_8nm_wire_along_best_of_three_axes_300K_microohm_cm": 17, "current_weighted_mean_free_path_300K_nm": 14, "drude_lifetime_300K_fs": 8.6, "electronic_thermal_conductivity_by_wiedemann_franz_300K_W_per_m_K": 110, "plasma_energy_eV": 9.3, "root_mean_square_fermi_speed_1e6_m_per_s": 1.49, "states_of_both_spins_at_fermi_level_per_eV_per_atom": 0.23, "electron_phonon_coupling_lambda": 0.45, "transport_electron_phonon_coupling": 0.49, "phonon_energy_below_which_half_of_the_transport_coupling_lies_meV": 7.1, "phonon_energy_below_which_half_of_the_resistivity_at_77K_lies_meV": 6.6}, "ground_state": {"method": "r²SCAN", "program": "dft", "energy_above_hull_meV_per_atom": 0, "magnetic_order": "none"}, "notes_on_the_results": {"notes": ["In μΩ cm, the resistivity is 1207 times the transport coupling, λ_tr, over the square of the plasma energy in eV, times 0.99 for how fully 300 K excites the phonons, and times 0.98 for the rest: the current favours the states that scatter least, and the bands change within kT of the Fermi level. The rise with temperature and the value at 77 K are by Ziman's formula, which at 77 K lay 10 to 80% above the full Boltzmann equation in our tests.", "The mean free path isn't scaled to the converged plasma energy, and its convergence with the mesh for the Fermi surface wasn't checked. With an eighth of the points on the mesh for the Fermi surface, the resistivity comes out within 1%, and the wire's differs by 1%. The full mesh's density of states is within 3% of the converged one. There were 2 runs, in which the phonons' mesh, the k-points and the Fermi surface's mesh stood for supercells of the following widths. At 13, 40 and 98 Å, the softest phonons depended much on their interpolation, and λ was 0.44. The run at 18, 36 and 116 Å gave this result.", "The remaining notes are on the crystal's structure and ground state.", "Learned potentials relaxed some other structures of this formula and put them higher, and DFT didn't calculate them, so one may still be lower."]}, "run_times": {"this_property": ["r²SCAN single point (4 atoms, 5×5×5 k-mesh): 7 s on 4 vCPUs (AMD EPYC).", "r²SCAN relaxation, 2 runs (4 atoms, 4 steps): 7 s (9×9×9 k-mesh) and 13 s (15×15×15 k-mesh) on 4 vCPUs (AMD EPYC).", "r²SCAN DFPT electron–phonon coupling with its ground state, Boltzmann resistivity and Eliashberg equations, 2 runs (4 atoms): 14 min (9×9×9 k-mesh, 3×3×3 q-mesh, 22×22×22 fine k- and q-mesh) and 30 min (8×8×8 k-mesh, 4×4×4 q-mesh, 26×26×26 fine k- and q-mesh) on 16 vCPUs (AMD EPYC).", "Together these used 12 vCPU-hours."]}}